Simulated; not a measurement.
{"formula": "Sc5In", "space_group": "Cmmm", "property": "magnetic ordering temperature, exchange couplings and magnons", "method": {"name": "r²SCAN linear response, with a classical Monte Carlo", "program": "The DFT code and UppASD 6.0.2"}, "notes": ["The spins are turned slightly, with all the electrons free to relax, and the energy is mapped on E = −Σ J e·e over pairs of unit vectors, so a positive J favours parallel spins.", "The model leaves out anisotropy, which can hold a collinear order against a small gain.", "The Curie–Weiss temperature is much rougher than an ordering temperature, and can have the wrong sign where couplings compete.", "A coupling's neighbours are the number of such pairs that an atom of its first site has, on average.", "An element's sites are numbered as they come in the structure."], "caution": "Some of these results are doubtful; see the notes after them.", "values": {"neel_temperature_K": null, "mean_field_temperature_K": null, "curie_weiss_temperature_K": 34, "model_keeps_the_order": false, "magnon_bandwidth_meV": null, "mean_spins_with_what_they_induce_μB": {"Sc1": 0.37, "Sc3": 1.05}, "chief_couplings": [{"pair": "Sc1–Sc3", "distance_Å": 3.18, "neighbours": 4, "spins": "half opposed", "J_meV": 9.6}, {"pair": "Sc1–Sc3", "distance_Å": 5.73, "neighbours": 4, "spins": "parallel", "J_meV": -2.0}, {"pair": "Sc1–Sc3", "distance_Å": 5.73, "neighbours": 4, "spins": "opposed", "J_meV": -1.1}, {"pair": "Sc3–Sc3", "distance_Å": 3.38, "neighbours": 2, "spins": "parallel", "J_meV": 19.4}, {"pair": "Sc3–Sc3", "distance_Å": 4.48, "neighbours": 2, "spins": "opposed", "J_meV": -7.2}, {"pair": "Sc3–Sc3", "distance_Å": 4.51, "neighbours": 1, "spins": "parallel", "J_meV": 7.1}, {"pair": "Sc3–Sc3", "distance_Å": 6.39, "neighbours": 4, "spins": "opposed", "J_meV": -4.7}, {"pair": "Sc3–Sc3", "distance_Å": 7.27, "neighbours": 2, "spins": "parallel", "J_meV": -3.7}]}, "structure": {"cell": {"a": 4.555, "b": 14.014, "c": 4.485}, "sites": [["Sc", "2a", 0, 0, 0], ["Sc", "4i", 0, 0.3324, 0], ["Sc", "4j", 0, 0.161, 0.5], ["In", "2c", 0.5, 0, 0.5]], "relaxed_in": "r²SCAN", "starting_structure": "a calculated one from the Alexandria database"}, "ground_state": {"method": "r²SCAN", "program": "dft", "energy_above_hull_meV_per_atom": 43, "magnetic_order": "antiferromagnetic", "kind_of_order_is_decided_in_this_method": null}, "notes_on_the_results": {"notes": ["In this calculation it is a metal. The moment on Sc2 (0.32 μB) counts as induced, and not as a spin. Induced moments are by Hirshfeld's partitioning.", "All of one atom's couplings add up to: Sc1 +17.4, Sc3 +88.0 meV. In such a sum each counts as positive where it favours this order. The model fades them out between 12 and 24 Å, and each sum is of the faded ones, though the chief couplings are given whole. Pairs that the crystal's symmetry relates have different couplings in this order, which no Heisenberg model on a rigid lattice would give. One cause may be that the order strains the cell, so that the pairs' lengths differ from those listed by up to 0.04 Å. The couplings are therefore averaged, and then add up to: Sc1 +12.8, Sc3 +85.8 meV. In the model, parallel spins lie 18 meV per spin above this order, with the structure held.", "Cooled in UppASD, the model ends in a spiral or canted state, 1.4 meV per spin below this order. That gain is 4.3% of the cooled state's energy. In that state the Sc1–Sc3 pairs at 3.18 Å that are opposed in this order have a mean cosine of +0.19, and the Sc1–Sc3 pairs at 3.18 Å that are parallel in this order have a mean cosine of +0.19. That is for the averaged couplings. With those that were calculated, a small turn lowers this order's energy.", "In a classical Monte Carlo (UppASD) the cooled state orders at 241 K, against 332 K in mean field. Since that state isn't the collinear order that was calculated, neither of its temperatures is given as a value. Couplings from small turns may not hold so far from the calculated order, so they suggest only that turning some spins would lower it. Moments this small change their size as they turn, which the model leaves out, so the temperatures may be wrong by a factor of two or more.", "The response is on a k-mesh of 324 points, with a smearing of 0.1 eV.", "A metal's distant couplings converge slowly. In our test on 142 metals of up to 16 atoms, by the force theorem, a k-mesh 1.5 times as fine, with the couplings faded out by 36 Å, changed the mean-field temperature by a median 1%. It changed those stiffnesses and magnon speeds that we would give as values by a median 3%, and one in ten by over 14%, and it reversed the order's stability against small turns in 9 of the metals.", "The remaining notes are on the crystal's structure and ground state.", "Whether the kind of order is decided isn't given, since it didn't pass our checks.", "DFT often gives a metal weak moments that the real one lacks, so this one's may not be real.", "In its magnetic order, a distortion shifts atoms by up to 0.03 Å, which is averaged out in the structure that is given."]}, "run_times": {"this_property": ["r²SCAN single point (12 atoms, 48 k-points, spin-polarised, light settings): 21 s on 4 vCPUs (AMD EPYC).", "r²SCAN single point with exchange couplings (12 atoms, 324 k-points, spin-polarised): 20 min on 60 vCPUs (Intel Xeon).", "UppASD, classical Heisenberg Monte Carlo temperature scan with the model's ground state (6 spins and 3,662 couplings per cell, supercells of some thousands of spins): 5.1 min on 4 vCPUs (AMD EPYC).", "Together these used 20 vCPU-hours."]}}